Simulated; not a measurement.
{"property": "migration barrier of a dopant or an impurity", "host": "Ga2O3", "host_structure": "β-phase", "guest": "Au", "defect": "interstitial Au", "charge": 1, "unpaired_electrons": 0, "choice_of_charge": "A rough first look in r²SCAN tried the charges +3, +1 and −1. This one was taken as the lowest of those over part of the gap. It needn't be the stable one at a given Fermi level.", "definition": "The highest point of the lowest path that was found on which the guest can travel without end in at least one direction, counted from the defect's lowest form (a form is a relaxed local minimum), at a fixed charge and spin. As for diffusion in equilibrium, the path needn't pass through that form, though a guest that starts there has to get out of it first. The guest may take a host atom's site while that atom stays beside it (within 3.3 Å for the lowest form, unless the path has a lower one, and about 4.5 Å on the way, or 0.3 Å more in the larger cell). It leaves out the energy to form the defect, and any trapping at others.", "method": "Plane-wave PAW DFT in our DFT code, on the host's r²SCAN lattice, with the supercell fixed and all atoms free. Forms were relaxed from many starts and joined by climbing-image elastic bands, in r²SCAN at 420 eV, in 90 sites with one mean-value k-point. The search then went on from its low forms and hops in 240 sites with one mean-value k-point. In all it took 116 relaxations and 83 bands in r²SCAN. r²SCAN's barrier is from single points on the deciding structures, at 520 eV with 2×2×2 k-points. HSE06's adds to each of those the change from r²SCAN to HSE06 in the 90-site cell, where both relaxed the forms and the bands. HSE06 had no search of its own. The barrier has no spin polarisation. Single points at 420 eV, with the searches' k-points, then tested the lowest form and the highest saddle against r²SCAN's triplet and, if that lay under 2.5 eV above, against a start with opposite spins. Warnings about magnetism can come from those. A charged cell has a uniform background, and no correction, which would nearly cancel in a barrier. There is no zero-point, thermal, spin–orbit or added dispersion term.", "known_errors": "Against measured barriers of interstitials, r²SCAN missed 13 in covalent semiconductors, mostly silicon, by 0.11 eV on average (at worst 0.75 too low); 5 of H, Li and He in TiO₂, SnO₂ and In₂O₃ by 0.42 eV on average (at worst 1.15 too low); and 10 loosely measured ones, most in nitrides, by 0.43 eV on average (at worst 1.15 too low). HSE06 did about as well. None was of a halogen or in HfO₂, ZrO₂ or Al₂O₃, and a measured barrier can include trapping or be along a harder direction. The search can miss a lower form or path. A second one, with other random starts and twice the effort, moved 3 of 97 barriers by over 0.1 eV. VASP, on the same structures, came within 0.02 eV of 18 r²SCAN barriers of closed-shell defects in hosts with a gap, on average, and 0.11 at worst.", "migration_barrier_eV": {"r2SCAN": 0.7, "HSE06": 0.69}, "r2SCAN_barrier_is_for_travel": "along [0 1 0]", "directions": {"about": "These are r²SCAN's as relaxed, and those by extent count from form A. Directions and planes are in the conventional cell, and stand for their equivalents, which together may span more dimensions than one path does. All but the lowest had a lighter search, and so are upper bounds.", "r2SCAN_barriers_by_extent_of_travel_eV": {"along [0 1 0]": 0.7, "within the (2 0 -1) plane": 2.18, "in all three dimensions": 2.6}}, "path": {"about": "Structures and energies here are r²SCAN's as relaxed, before the final single points, and energies count from form A. A letter stands for all of a form's copies by symmetry, and a hop may be taken either way. Up to five of the lowest forms are listed, with those on the path. Other atoms than those named may lie well off their sites.", "forms": {"A": {"r2SCAN_energy_eV": 0.0, "is": "Au between the sites. Nearest to the guest are 2 O at 1.97 Å."}, "B": {"r2SCAN_energy_eV": 0.32, "is": "Au between the sites. Nearest to the guest are 2 O at 2.00 Å, 1 Ga at 2.39 Å and 2 O at 2.41 to 2.46 Å."}, "C": {"r2SCAN_energy_eV": 0.64, "is": "Au between the sites. Nearest to the guest are 2 O at 1.98 to 1.99 Å, 1 Ga at 2.33 Å and 2 O at 2.45 Å."}, "D": {"r2SCAN_energy_eV": 0.86, "is": "Au between the sites, with a displaced Ga atom 2.4 Å from it. Nearest to the guest are 2 O at 1.91 to 2.02 Å."}, "E": {"r2SCAN_energy_eV": 1.03, "is": "Au 0.8 Å from a site of Ga, with a displaced Ga atom 2.4 Å from it. Nearest to the guest are 2 O at 1.95 Å and 1 Ga at 2.40 Å."}}, "hops": [{"hop": 1, "between": ["A", "A"], "largest_moves": "Au by 1.5 Å", "r2SCAN_energies_along_it_eV": [0.0, 0.22, 0.7, 0.22, 0.0], "is_the_highest": true}], "a_sequence_of_hops_that_repeats": [1], "at_the_highest_saddle": "Nearest to the guest are 1 O at 1.99 Å, 2 O at 2.24 Å and 1 Ga at 2.45 Å."}, "r2SCAN_as_relaxed_by_sites_in_the_supercell_eV": {"90": 0.72, "240": 0.7, "90, for the larger cell's form and saddle": 0.74}, "structures": {"about": "The cells are the host's r²SCAN ones. The atoms are those within 4.5 Å of the guest, in Å from it, as r²SCAN relaxed them. The saddle needn't lie beside the lowest form.", "space_group": "C2/m (12)", "conventional_cell_ang": [[12.255, 0.0, 0.0], [0.0, 3.039, 0.0], [-1.386, 0.0, 5.64]], "supercell_ang": [[13.641, 0.0, -5.64], [-2.772, 9.117, 11.281], [-2.772, -9.117, 11.281]], "lowest_form": ["Au 0.00 0.00 0.00", "O 1.68 0.86 -0.56", "O -1.68 -0.86 0.56", "Ga 1.90 0.81 1.44", "Ga -1.90 -0.81 -1.43", "O -0.38 -0.81 -2.56", "O 0.38 0.81 2.57", "Ga 1.73 -0.84 -1.93", "Ga -1.73 0.84 1.94", "O 1.32 -2.29 -0.67", "O -1.32 2.29 0.67", "Ga -1.68 2.27 -1.14", "Ga 1.68 -2.27 1.14", "O -2.73 0.79 -1.50", "O 2.73 -0.79 1.51", "O -0.30 2.23 -2.41", "O 0.30 -2.23 2.41", "Ga 1.63 2.34 -1.81", "Ga -1.63 -2.34 1.82", "O 1.74 0.71 -3.17", "O -1.74 -0.72 3.18", "O 3.56 -0.79 -1.48", "O 2.73 2.39 1.53", "O -3.56 0.79 1.49", "O -2.74 -2.39 -1.52", "Ga -0.18 0.73 -3.89", "Ga 0.17 -0.74 3.89", "O 1.22 3.81 -0.61", "O -1.22 -3.81 0.61", "O 1.74 -2.30 -3.23", "O -1.75 2.30 3.24", "Ga 1.65 3.84 1.17", "Ga -1.66 -3.84 -1.16", "O 3.53 2.32 -1.50", "O -3.53 -2.32 1.50"], "highest_saddle": ["Au 0.00 0.00 0.00", "O -1.86 0.00 0.69", "O 1.52 1.51 -0.63", "O 1.52 -1.51 -0.63", "Ga -1.94 0.00 -1.49", "O -0.41 0.00 -2.60", "Ga 1.77 1.55 1.26", "Ga 1.77 -1.55 1.26", "Ga 1.82 0.00 -1.98", "O 0.31 -1.52 2.46", "O 0.31 1.52 2.46", "Ga -1.71 -1.58 1.87", "Ga -1.71 1.58 1.87", "O 2.71 0.00 1.51", "O -1.25 3.01 0.63", "O -1.25 -3.01 0.63", "O -2.75 1.59 -1.50", "O -2.75 -1.59 -1.50", "Ga -1.67 -3.05 -1.15", "Ga -1.67 3.05 -1.15", "O -1.75 0.00 3.22", "O -0.31 -2.99 -2.44", "O -0.31 2.99 -2.44", "Ga 0.15 0.00 3.88", "Ga 1.59 -3.07 -1.81", "Ga 1.59 3.07 -1.81", "O 3.62 0.00 -1.50", "O 1.75 1.50 -3.22", "O 1.75 -1.50 -3.22", "Ga -0.19 -1.51 -3.92", "Ga -0.19 1.51 -3.92", "O -3.60 1.58 1.54", "O -3.60 -1.58 1.54", "O 2.69 -3.09 1.47", "O 2.69 3.09 1.47"]}, "warnings_in_any_run_including_those_set_aside": {"cutoff_below_recommended": "The cutoff of 420 eV is below the recommended 500 eV.", "changed_orbitals": "An atom's p, d or f electrons moved to other orbitals or atoms between two SCF runs.", "neb_end_point": "The first end point is at least 0.313 eV higher than another geometry on the same side of the energy maximum, so the barrier from this end point is underestimated.", "neb_electronic_states": "The barrier may be based on energies from two different electronic states."}, "run_times": ["a first look at one charge, with several r²SCAN relaxations side by side, in our DFT code (91 atoms): 326 s on 16 vCPUs (AMD EPYC).", "a stretch of the search, which is many r²SCAN relaxations and elastic bands, in our DFT code, 3 runs (91 to 241 atoms): 484 to 6,183 s each on 16 vCPUs (AMD EPYC).", "r²SCAN single point, in our DFT code, 2 runs (91 atoms): 19 to 21 s each on 16 vCPUs (AMD EPYC).", "r²SCAN single point, at the higher cutoff and on the finer mesh, in our DFT code, 4 runs (241 atoms): 248 to 284 s each on 16 vCPUs (AMD EPYC).", "relaxations in r²SCAN and then in HSE06, in our DFT code (91 atoms): 86 s on 16 vCPUs (AMD EPYC).", "elastic bands in r²SCAN and then in HSE06, with their ends' relaxations, in our DFT code, 3 runs (91 atoms): 256 to 319 s each on 16 vCPUs (AMD EPYC).", "HSE06 single point, in our DFT code (91 atoms): 53 s on 16 vCPUs (AMD EPYC).", "r²SCAN single points that test a closed shell against spin-polarised states, in our DFT code, 3 runs (91 to 241 atoms): 47 to 296 s each on 16 vCPUs (AMD EPYC)."]}